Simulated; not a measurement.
{"formula": "Tb2MgPd2", "space_group": "P4/mbm", "property": "electric field gradients and quadrupole couplings", "method": {"name": "r²SCAN", "program": "our DFT code", "known_error": "In our tests on 74 crystals, 83 quadrupole couplings of various elements lay typically 10% from the measured ones, and within 25% four times in five, though small ones can be far off."}, "notes": ["The gradients are for atoms at rest. Vzz is the tensor's principal value of largest size. A coupling is the size of eQVzz/h, for the isotope's tabulated quadrupole moment Q (Stone, IAEA, INDC(NDS)-0833, 2021).", "The gradient at Pd is what is left of large parts that cancel. In our repeats of gradients over 0.3 × 10²¹ V/m² that passed our other checks, our DFT code's and VASP's sizes differed by over a quarter at 3 of 36 sites of Pd and 12 of 55 of Pt.", "In our tests on five metals of lanthanides with 4f in the core, each relaxed in both codes, our DFT code's and VASP's gradients at atoms other than the lanthanide and Pt differed by up to a quarter, and small ones and their asymmetries by more.", "Any hyperfine field from the 4f moments of Tb is left out.", "The remaining notes are on the crystal's structure and ground state.", "Tb is calculated as trivalent, with its 4f electrons held in the core, so their moment and levels are left out. Its PAW file is pslibrary's, regenerated with an added f projector that was set by agreement with VASP."], "caution": "Some of these results are doubtful; see the notes after them.", "structure": {"cell": {"a": 7.661, "c": 3.783}, "sites": [["Tb", "4g", 0.1693, 0.6693, 0], ["Mg", "2b", 0, 0, 0.5], ["Pd", "4h", 0.3685, 0.8685, 0.5]], "relaxed_in": "r²SCAN", "starting_structure": "a measured one from the Crystallography Open Database"}, "values": {"sites": {"Tb": {"Vzz_1e21_V_per_m2": null}, "Mg": {"Vzz_1e21_V_per_m2": 0.96, "asymmetry": 0.0, "Vzz_axis": "along c", "isotope": "25Mg", "quadrupole_coupling_size_MHz": 4.61, "highest_NQR_line_MHz": 1.38}, "Pd": {"Vzz_1e21_V_per_m2": 7.75, "asymmetry": 0.52, "isotope": "105Pd", "quadrupole_coupling_size_MHz": 124, "highest_NQR_line_MHz": 35.4}}}, "ground_state": {"method": "r²SCAN", "program": "our DFT code", "energy_above_hull_meV_per_atom": 0, "magnetic_order_without_4f_moments": "none"}, "notes_on_the_results": {"notes": ["In 10²¹ V/m², Vzz comes out as +6.31 (asymmetry 0.22) at Tb. That isn't given as a value, since the 4f electrons are frozen as a round shell, which leaves out their own gradient.", "At Pd, a coarser mesh of k-points may change the gradient by up to a quarter, or by 0.04 × 10²¹ V/m² where it is small."]}, "run_times": {"this_property": ["Our DFT code, r²SCAN single point with electric field gradients (10 atoms, 1,782 k-points): 17 s on 16 vCPUs (AMD EPYC).", "Our DFT code, r²SCAN single point with electric field gradients (10 atoms, 792 k-points): 31 s on 4 vCPUs (AMD EPYC).", "Together these used 6.6 vCPU-minutes."]}}